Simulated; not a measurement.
{"formula": "La3Ni2Cu2Ge2Si2", "space_group": "Immm", "property": "electric field gradients and quadrupole couplings", "method": {"name": "r²SCAN", "program": "our DFT code", "known_error": "In our tests on 74 crystals, 83 quadrupole couplings of various elements lay typically 10% from the measured ones, and within 25% four times in five, though small ones can be far off."}, "notes": ["The gradients are for atoms at rest. Vzz is the tensor's principal value of largest size. A coupling is the size of eQVzz/h, for the isotope's tabulated quadrupole moment Q (Stone, IAEA, INDC(NDS)-0833, 2021). A site's number counts its element's sites in the structure's order.", "The gradient at Ni is less sure than the known error says. In our repeats of gradients over 0.3 × 10²¹ V/m² that passed our other checks, our DFT code's and VASP's sizes differed by over a quarter at 17 of 48 sites of Ni and 12 of 44 of Ir, against 4% of all others."], "caution": "Some of these results are doubtful; see the notes after them.", "values": {"sites": {"La1": {"Vzz_1e21_V_per_m2": -3.57, "asymmetry": 0.56, "isotope": "139La", "quadrupole_coupling_size_MHz": 17.8, "highest_NQR_line_MHz": 3.69}, "La2": {"Vzz_1e21_V_per_m2": -6.53, "asymmetry": 0.27, "isotope": "139La", "quadrupole_coupling_size_MHz": 32.5, "highest_NQR_line_MHz": 6.92}, "Ni": {"Vzz_1e21_V_per_m2": 4.36, "asymmetry": 0.32, "isotope": "61Ni", "quadrupole_coupling_size_MHz": 17.1, "highest_NQR_line_MHz": 8.69}, "Cu": {"Vzz_1e21_V_per_m2": 0.4, "asymmetry": 0.22, "Vzz_axis": "along a", "isotope": "63Cu", "quadrupole_coupling_size_MHz": 2.13, "highest_NQR_line_MHz": 1.07}, "Ge": {"Vzz_1e21_V_per_m2": 8.88, "asymmetry": 0.34, "isotope": "73Ge", "quadrupole_coupling_size_MHz": 42.1, "highest_NQR_line_MHz": 6.95}, "Si": {"Vzz_1e21_V_per_m2": 0.43, "asymmetry": 0.06}}}, "structure": {"cell": {"a": 4.181, "b": 4.249, "c": 23.974}, "sites": [["La", "2a", 0, 0, 0], ["La", "4j", 0.5, 0, 0.1513], ["Ni", "4j", 0.5, 0, 0.3995], ["Cu", "4i", 0, 0, 0.2491], ["Ge", "4i", 0, 0, 0.4461], ["Si", "4j", 0.5, 0, 0.3033]], "relaxed_in": "r²SCAN", "starting_structure": "a calculated one from the Open Quantum Materials Database"}, "ground_state": {"method": "r²SCAN", "program": "our DFT code", "energy_above_hull_meV_per_atom": 59, "magnetic_order": "none"}, "notes_on_the_results": {"notes": ["At Cu, a coarser mesh of k-points changes the gradient by 7%.", "By Löwdin's projections, Cu's d orbitals hold 9.68 electrons, and dxy + dx²−y² − (dxz + dyz)/2 − dz² is −0.01, with z along the axis of Vzz. These counts move charge from anions to cations, so they compare only between sites with like neighbours, and to about 0.03 electron. A positive imbalance makes Vzz more positive, but uneven p orbitals, which aren't counted, often outweigh it.", "At La1, La2, Ni, Ge and Si, a coarser mesh of k-points may change the gradient by up to a quarter, or by 0.04 × 10²¹ V/m² where it is small."]}, "run_times": {"this_property": ["Our DFT code, r²SCAN single point with electric field gradients, 2 runs (11 atoms): 15 s (480 k-points) and 24 s (880 k-points) on 16 vCPUs (AMD EPYC).", "Our DFT code, r²SCAN single point (11 atoms, 480 k-points): 26 s on 16 vCPUs (AMD EPYC).", "Together these used 17 vCPU-minutes."]}}